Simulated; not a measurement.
{"formula": "LuCuW2O8", "space_group": "P2/c", "property": "electronic permittivity and Born charges", "method": {"name": "HSE06 perturbation theory, with the ions held, on the structure from r²SCAN", "program": "dft", "known_error": "In our tests of HSE06 on 19 crystals without moments, the electronic permittivity was typically 2% from the measured one, and at worst 35% too low."}, "notes": ["The indices and the reflectance, at normal incidence, hold well below the gap and above the vibrations, and the polarisability is by Clausius and Mossotti's relation. A single permittivity is a mean over directions, and the single index and the reflectance follow from the mean electronic permittivity. The principal indices are listed lowest first, and the birefringence is their spread.", "Tensors have x along a and y in the plane of a and b, and a Born tensor is that of the atom at its site's listed position, with a row for each direction of the field. An element's sites are numbered in the structure's order.", "The structure's stability wasn't tested in HSE06.", "The values leave out spin–orbit coupling.", "The remaining notes are on the crystal's structure and ground state.", "r²SCAN binds monovalent Cu in oxides too weakly against divalent Cu and the metal, by about 0.1 eV for each Cu atom in our test against measurement. So it makes Cu₂O unstable against CuO and Cu, though the real one is stable.", "r²SCAN puts Cu's and Ag's filled d levels too high, so such a compound's gap is typically 0.8 to 1.5 eV too narrow, and can close."], "caution": "Some of these results are doubtful; see the notes after them.", "structure": {"cell": {"a": 4.976, "b": 5.868, "c": 10.822, "beta": 114.97}, "sites": [["Lu", "2e", 0, 0.1796, 0.25], ["Cu", "2f", 0.5, 0.7891, 0.25], ["W", "4g", 0.2358, 0.3228, 0.986], ["O", "4g", 0.1569, 0.4081, 0.6125], ["O", "4g", 0.2179, 0.135, 0.1132], ["O", "4g", 0.2714, 0.1303, 0.8645], ["O", "4g", 0.3413, 0.3891, 0.4031]], "relaxed_in": "r²SCAN", "starting_structure": "a measured one from the Crystallography Open Database"}, "values": {"electronic_permittivity": 5.13, "refractive_index": 2.27, "principal_refractive_indices": [2.117, 2.281, 2.39], "birefringence": 0.273, "reflectance_below_the_gap": 0.15, "electronic_polarisability_Å3_per_formula_unit": 19.8, "electronic_permittivity_tensor": [[5.57, 0, -0.23], [0, 4.48, 0], [-0.23, 0, 5.35]], "born_charges_e": [{"site": "Lu", "mean": 4.58, "tensor": [[3.89, 0, -0.32], [0, 4.36, 0], [-0.37, 0, 5.5]]}, {"site": "Cu", "mean": 1.03, "tensor": [[0.91, 0, 0.13], [0, 1.02, 0], [0.23, 0, 1.15]]}, {"site": "W", "mean": 6.05, "tensor": [[7.02, -0.28, -0.48], [-0.33, 5.65, 0.02], [-0.12, -0.23, 5.47]]}, {"site": "O1", "mean": -2.09, "tensor": [[-2.95, -1.19, -0.56], [-0.93, -1.69, 0.05], [-0.36, 0.1, -1.61]]}, {"site": "O2", "mean": -2.27, "tensor": [[-1.93, -0.46, 1.28], [-0.54, -1.98, 1.17], [1.33, 1.23, -2.91]]}, {"site": "O3", "mean": -2.02, "tensor": [[-1.49, 0.69, 0.77], [0.43, -2.43, -1.3], [0.34, -1.44, -2.13]]}, {"site": "O4", "mean": -2.48, "tensor": [[-3.05, 0.72, -0.91], [0.65, -2.23, -0.49], [-1.12, -0.52, -2.15]]}]}, "ground_state": {"method": "r²SCAN", "program": "dft", "energy_above_hull_meV_per_atom": 5, "magnetic_order": "none"}, "notes_on_the_results": {"notes": ["Where the gap without exact exchange is narrow or closed, as it is here, HSE06's electronic permittivity can be far off."]}, "run_times": {"this_property": ["HSE06 single point (24 atoms, 36 k-points): 44 s on 16 vCPUs (Intel Xeon).", "HSE06 DFPT permittivity and Born charges with their ground state (24 atoms, 36 k-points, further k-points of its own for the field's response): 3.6 min on 32 vCPUs (Intel Xeon).", "Together these used 2.1 vCPU-hours."]}}